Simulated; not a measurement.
{"property": "core-level binding energies and their shifts (XPS)", "surface": "amorphous Al₂O₃ with 7.2 OH per nm²", "species": "NH (imidogen), adsorbed whole. Its N is bonded to 2 Al and 1 O of the surface. Within the slab 2 Al–O bonds opened.", "structure_from": "r²SCAN+rVV10 in our DFT code relaxed it, after a search with a learned potential. It's the lowest structure found in which the adsorbate stays whole, but the search also met a lower product of a reaction. In that functional it lies at -1.30 eV from the clean slab and the free adsorbate.", "series": ["Core levels after adsorption of NHx on amorphous Al₂O₃ with 7.2 OH per nm², changing the number of H", "Core levels after adsorption of NH on hydroxylated amorphous oxides, changing the oxide"], "slab": "The slab was cut from a glass that the learned potential PET-MAD-S 1.6 quenched from the melt, and that r²SCAN+rVV10 relaxed to zero stress. Its lower part is held, and carries three split water molecules. That potential placed the water, and annealed the slab, and r²SCAN+rVV10 then chose among several forms. Here its cell has 36 Al, 61 O, 15 H and N in all, on 1.11 nm², which makes 0.90 of the added species per nm². This is one patch of 1.1 nm² of one glass, whose sites differ from each other and from other patches'. The clean face is metastable, as a rearranged form of a slab of 111 atoms lies about 1.0 eV lower in r²SCAN+rVV10.", "definition": "A binding energy is the energy that takes one electron out of that atom's core shell, with the other electrons relaxed and the nuclei held, as in the main line of an X-ray photoelectron spectrum (XPS). It counts from the clean face's vacuum level, with the substrate's own lines held where they are on the clean face, as spectra are aligned in practice. A measured spectrum counts from the sample's Fermi level, and so lies several eV lower, so it's the distances between the lines here, the substrate's included, that compare with one. A shift is this line less the other, so that a positive one is a higher binding energy. Its initial-state part is the change in the depth of the shell's Kohn–Sham level without a hole, and its final-state part is the rest, which is negative where the hole is better screened. Satellites, multiplets and vibrations are left out.", "method": "Plane-wave PAW DFT in VASP 6.6.1, in r²SCAN, HSE06 and PBEsol, all on that one structure, with a cutoff of 450 eV, real-space projectors, Gaussian smearing of 0.05 eV, the Γ point, and the Coulomb kernel cut off across the vacuum. The PAW files are Al_GW, O, H and N_GW. Each energy is the difference of two self-consistent total energies, with and without the hole (ΔSCF). The hole is spherical and has no spin, and the rest of the core is frozen. The runs have no spin. The electron leaves the slab. Our own classical correction turns the thin slab, with a hole in every cell, into a thick solid with one hole. It treats the hole as a charge in a layered dielectric (after Komsa and Pasquarello, Phys. Rev. Lett. 110, 095505, 2013), whose permittivity is the slab's own answer to a field in r²SCAN. With a hole the bands' fillings are held, with few or no empty bands, so VASP's warnings of too few bands and of their order are expected. The energy is minimised until a step gains under 3 meV, or for at most 16 steps (twice, if those still gain over 30), in PBEsol from the ground state's orbitals, and then in each other functional from the last one's. That aims at the state which grows out of the ground state, though where the hole pulls an empty level down, electrons can drift into it. Charges are Bader's, from critic2, and count the hole's own. They're only a rough guide to a shift, since a hole makes its atom's basin swell, and the border between two atoms of one element moves easily. So a species' gain of Bader electrons overstates what the hole draws from the slab, most of all where its atom is bonded to the surface. A bond here is a distance within about 0.4 Å of the sum of two covalent radii.", "scale": "The calculation gives only differences, so each functional is made to match one measured line of each element, which no shift depends on: N 1s at 405.52 eV in NH3 gas (as given by Jana and Herbert, 2023); Al 2p3/2 at 72.7 eV from the Fermi level in aluminium (as given by Preobrajenski et al., 2021), with HSE06 made to match r²SCAN on AlCl3 gas instead; O 1s at 539.9 eV in H2O gas (as given by Ozaki et al., 2016). ", "known_errors": "Our lab check was on OH, water and small molecules on oxides, half of them on TiO₂. r²SCAN missed 14 measured shifts between two lines of one element in one sample by 0.30 eV on average, or 11% of their mean size (HSE06 by 0.31 eV and PBEsol by 0.29 eV), and by 1.1 at most, and had the right sign in 14 of the 14 of 0.2 eV or more. It missed 4 distances between lines of unlike elements by 0.34 eV on average, or 0.16% (HSE06 by 0.26 eV and PBEsol by 0.53 eV), and by 0.5 at most. That met our own marks. The scale of Al is set in a metallic crystal, and carries over to other materials less well. On such scales r²SCAN's binding energies of gases were off from measurements by -0.1 to +0.1 eV for Sn, -1.2 to -0.3 eV for Ti, -1.1 to -0.3 eV for Cr, +0.3 to +0.4 eV for Fe and +0.2 to +0.9 eV for Co (at most 0.3%), and no other element was tested. A distance between such a line and another element's has that error too, and shifts between like compounds should be surer. On the molecules by which we chose the PAW files, r²SCAN's shifts differed on average from those of all-electron PySCF, whose whole core relaxes, by 0.04 eV for N (1%; 8 molecules; 0.02 eV in the final-state part alone), 0.15 eV for Al (6%; 6 molecules; 0.09 eV in the final-state part alone) and 0.03 eV for O (2%; 8 molecules; 0.05 eV in the final-state part alone). In tests on a few insulators and semiconductors, a line moved by 0.03 eV on average and 0.16 at most with the holes twice as far apart, at the same coverage (21 holes, in PBEsol); by 0.03 eV on average and 0.10 at most with a thicker slab (9 holes, in PBEsol); by 0.01 eV on average and 0.08 at most with a finer k-mesh (15 holes, in PBEsol); by 0.03 eV on average and 0.13 at most with a cutoff of 600 eV and exact projectors (9 holes, in r²SCAN). Between our thin slabs of one compound, the distance of the substrate's own lines from each other varies by up to about 0.4 eV (0.7 in SrTiO₃). No shift of a surface species from a free molecule was checked against measurements, and such a one also has the error of the face's vacuum level. The lines are for this coverage, and include the field of the species in the other cells. In three PBEsol tests outside metals, a quarter of the coverage moved a line by 0.14 to 0.37 eV, or 14 to 27% of the species' change to the vacuum level. A line also depends on its structure: bonds 0.02 Å shorter moved one molecule's Hf 4f by 0.22 eV.", "substrate": {"about": "Its own lines are of a hole on one atom near the clean slab's middle, which is only 5 Å under its outermost atoms, moved by their initial-state shifts to the mean of that element's atoms there.", "binding_energy_eV": {"Al 2p3/2": {"r²SCAN": 79.2, "HSE06": 79.16, "PBEsol": 78.93}, "O 1s": {"r²SCAN": 536.03, "HSE06": 535.99, "PBEsol": 536.04}}, "standard_deviation_of_those_atoms'_levels_in_r²SCAN_eV": {"Al": 0.38, "O": 0.44}, "electronic_permittivity_in_the_slab's_middle_in_r²SCAN": 2.8, "change_of_the_vacuum_level_from_the_clean_face's_in_r²SCAN_eV": 0.19}, "lines": [{"line": "N 1s", "atom": "N1", "which_is": "N in NH, bonded to H, and to O and 2 Al of the surface", "atoms_like_it_with_itself": 1, "bond_lengths_ang": {"H": [1.01], "surface O": [1.5], "surface Al": [1.89, 2.07]}, "height_over_the_clean_face's_outermost_heavy_atom_ang": -1.0, "binding_energy_eV": {"r²SCAN": 404.67, "HSE06": 404.8, "PBEsol": 404.67}, "shifts": [{"from": "free NH3's N bonded to 3 H", "eV": {"r²SCAN": -0.85, "HSE06": -0.72, "PBEsol": -0.85}, "initial-state_part_in_r²SCAN_eV": 1.53, "final-state_part_in_r²SCAN_eV": -2.38}], "in_r²SCAN": {"bader_charge_without_and_with_the_hole_e": [-1.04, -0.93], "species'_gain_of_bader_electrons_with_the_hole": 0.61, "correction_for_the_hole's_images_already_included_eV": 2.77}}, {"line": "Al 2p3/2", "atom": "Al2", "which_is": "surface Al bonded to 3 O, and to N of the species", "atoms_like_it_with_itself": 1, "bond_lengths_ang": {"O": [1.7, 1.75, 1.84], "species N": [1.89]}, "height_over_the_clean_face's_outermost_heavy_atom_ang": -0.7, "binding_energy_eV": {"r²SCAN": 79.24, "HSE06": 79.24, "PBEsol": 79.02}, "shifts": [{"from": "the substrate's own line", "eV": {"r²SCAN": 0.04, "HSE06": 0.08, "PBEsol": 0.09}, "initial-state_part_in_r²SCAN_eV": -0.42, "final-state_part_in_r²SCAN_eV": 0.46}], "in_r²SCAN": {"bader_charge_without_and_with_the_hole_e": [2.47, 2.92], "correction_for_the_hole's_images_already_included_eV": 2.86}}, {"line": "O 1s", "atom": "O3", "which_is": "surface O bonded to 2 Al, and to N of the species", "atoms_like_it_with_itself": 1, "bond_lengths_ang": {"Al": [1.82, 1.92], "species N": [1.5]}, "height_over_the_clean_face's_outermost_heavy_atom_ang": -2.4, "binding_energy_eV": {"r²SCAN": 537.69, "HSE06": 537.73, "PBEsol": 537.72}, "shifts": [{"from": "the substrate's own line", "eV": {"r²SCAN": 1.66, "HSE06": 1.74, "PBEsol": 1.68}, "initial-state_part_in_r²SCAN_eV": 1.59, "final-state_part_in_r²SCAN_eV": 0.07}], "in_r²SCAN": {"bader_charge_without_and_with_the_hole_e": [-1.07, -0.62], "correction_for_the_hole's_images_already_included_eV": 2.73}}, {"line": "Al 2p3/2", "atom": "Al4", "which_is": "surface Al bonded to 4 O, and to N of the species", "atoms_like_it_with_itself": 1, "bond_lengths_ang": {"O": [1.74, 1.82, 1.82, 1.85], "species N": [2.07]}, "height_over_the_clean_face's_outermost_heavy_atom_ang": -1.5, "binding_energy_eV": {"r²SCAN": 79.94, "HSE06": 79.93, "PBEsol": 79.65}, "shifts": [{"from": "the substrate's own line", "eV": {"r²SCAN": 0.74, "HSE06": 0.77, "PBEsol": 0.72}, "initial-state_part_in_r²SCAN_eV": 0.36, "final-state_part_in_r²SCAN_eV": 0.38}], "in_r²SCAN": {"bader_charge_without_and_with_the_hole_e": [2.5, 2.95], "correction_for_the_hole's_images_already_included_eV": 2.76}}, {"line": "O 1s", "atom": "O5", "which_is": "surface O bonded to H and 2 Al", "atoms_like_it_with_itself": 1, "bond_lengths_ang": {"H": [1.01], "Al": [1.77, 1.8]}, "hydrogen_bonds": ["donated to O, 1.60 Å from the H"], "height_over_the_clean_face's_outermost_heavy_atom_ang": -3.1, "binding_energy_eV": {"r²SCAN": 537.05, "HSE06": 537.02, "PBEsol": 537.01}, "shifts": [{"from": "the substrate's own line", "eV": {"r²SCAN": 1.02, "HSE06": 1.03, "PBEsol": 0.97}, "initial-state_part_in_r²SCAN_eV": 0.46, "final-state_part_in_r²SCAN_eV": 0.56}], "in_r²SCAN": {"bader_charge_without_and_with_the_hole_e": [-1.56, -0.91], "correction_for_the_hole's_images_already_included_eV": 2.58}}], "agreement_of_the_functionals": {"shifts_whose_sign_they_agree_on": 4, "shifts_whose_sign_they_disagree_on": 0, "other_shifts_within_0.1_eV_of_zero_in_one_or_more": 1, "their_mean_span": "0.08 eV, or 9% of the shifts' mean size"}, "clean_face's_top_atoms'_binding_energies_in_r²SCAN_eV": ["O bonded to H and 2 Al, 1.3 Å deep: 537.32", "O bonded to H and 2 Al, 2.4 Å deep: 537.54", "Al bonded to 5 O, 1.4 Å deep: 79.40", "Al bonded to 5 O, 3.2 Å deep: 79.84", "O bonded to H and Al, 0.0 Å deep: 536.31", "O bonded to H and Al, 0.5 Å deep: 537.19", "O bonded to H and 3 Al, 2.9 Å deep: 537.35", "Al bonded to 6 O, 2.8 Å deep: 79.67", "O bonded to 3 Al, 2.8 Å deep: 535.97", "O bonded to 3 Al, 2.8 Å deep: 536.76", "Al bonded to 4 O, 3.0 Å deep: 79.31", "O bonded to 2 Al, 2.5 Å deep: 535.84"], "structure": {"about": "In Å, with z along the outward normal. The atoms with lines are numbered, and the rest of the species and the slab's nearest atoms follow.", "cell_ang": [[10.363, 0.0, 0.0], [-0.074, 10.699, 0.0], [0.0, 0.0, 23.0]], "atoms": ["N1 0.00 0.00 0.00", "Al2 -1.05 1.54 0.25", "O3 -0.15 -0.57 -1.38", "Al4 -1.58 -1.25 -0.48", "O5 1.09 1.59 -2.12", "H 0.91 -0.28 0.34", "H 1.95 1.93 -1.74", "O -1.04 2.00 1.89", "O -1.30 -2.63 0.55", "O -1.02 2.88 -0.88", "Al 1.22 -0.09 -2.65", "Al -0.03 2.95 -2.47", "O -2.89 -1.97 -1.53", "O -2.42 0.34 -0.05", "H -0.81 -2.48 1.36", "H -0.68 2.83 2.19", "H -3.33 0.55 -0.33", "O 3.45 2.45 -1.51", "O 1.26 4.15 -1.78", "O 1.73 -1.78 -2.80", "O 3.12 0.10 -2.99", "O 0.13 -0.01 -4.10", "O 0.43 3.22 -4.38", "O -0.71 -3.44 -2.39", "Al -2.46 -3.47 -2.42", "Al 2.99 4.04 -1.99", "O -1.90 1.85 -3.12", "Al 0.57 -2.90 -3.42", "H -1.00 -4.36 0.00", "Al 4.28 1.30 -2.49"]}, "run_times": ["the ground state of a slab in VASP, in PBEsol and then r²SCAN and then HSE06, with its answer to a field (113 atoms): 633 s on 16 vCPUs (AMD EPYC).", "a core hole of a slab in VASP, in PBEsol and then r²SCAN and then HSE06, 5 runs (113 atoms): 407 to 927 s each on 16 vCPUs (AMD EPYC, Intel Xeon)."]}